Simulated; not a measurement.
{"material": "amorphous Si₆₁Al₃₀Zr₉ oxynitride with 51% N", "family": "silicate glasses and oxynitrides", "design": {"base": "Si", "second": "Al", "second_percent": 30, "third": "Zr", "third_percent": 9, "fourth": null, "fourth_percent": 0, "nitrogen": 51}, "nominal_atomic_percent": {"Al": 12.13, "N": 30.39, "O": 29.19, "Si": 24.66, "Zr": 3.64}, "method": "One cell of this glass, which learned potentials quenched from the melt and DFT then relaxed. One cell's values scatter about the glass's. Springs kept the hot anions from pairing. So fast a quench leaves more disorder than a real glass has, and the composition may really crystallise or unmix. VASP then calculated the cells in r²SCAN+rVV10 at one k-point, without spin. A cell counts as relaxed if no force is over 0.15 eV/Å. A learned potential proposes how the ions follow a strain or a field, and directions in which it slides are pinned. That can leave one cell's modulus a fifth too high. The moduli are Voigt's averages, an upper bound. Neighbours are counted within 1.32 times the cation's usual distance to its three nearest anions, and their means are over the cations. The mean bond length averages each kind of bond's median. The formation energy is from the elements' crystals and molecules, whose runs had their own cutoff and k-meshes, with no correction. The electrons' responses are plain r²SCAN's. The spectrum is of independent electrons on a finer mesh, with the empty bands raised by HSE06's shift. Tauc's line is fitted where α is 30,000 to 200,000 per cm, and no gap is given where it ends well below the cells' lowest transitions. The index is at 633 nm, from ε∞ in a finite field, with that spectrum's dispersion.", "check_against_measurements": {"summary": "Against measurements on dense films and bulk glasses of oxides and oxynitrides, this method's mean error, and its root-mean-square error in a change, were: density 1% low and 5% (45 cases); Young's modulus 18% low and 21% (29 cases); index 1% high and 3% (34 cases); dielectric constant κ 3% low and 37% (76 cases); Tauc gap 13% low and 23% (31 cases, and 1 with no value). Over amorphous materials of all sorts, they were 1% high and 2% for 50 bond lengths, and 1% high and 13% for 53 coordination numbers. No formation energy or thermal conductivity was compared.", "properties": {"density": {"bar": "met", "least_change_taken_as_resolved": "12%"}, "Young's modulus": {"bar": "missed, with an error in a change of 21% (23% among films), against a bar of 11% and 64% for predicting no change", "least_change_taken_as_resolved": "26%"}, "refractive index": {"bar": "missed, with an error in a change of 4.1% among films, against a bar of 3.5% and 19% for predicting no change", "least_change_taken_as_resolved": "7%"}, "dielectric constant κ": {"bar": "missed, with an error in a change of 37% (45% among films), against a bar of 15% and 90% for predicting no change", "least_change_taken_as_resolved": "57%"}, "Tauc gap": {"bar": "missed, with an error in a change of 23%, against a bar of 9% and 39% for predicting no change", "least_change_taken_as_resolved": "26%"}, "mean bond length": {"bar": "missed, with an error in a change of 2.7% among films, against a bar of 2% and 22% for predicting no change", "least_change_taken_as_resolved": "4%"}, "mean coordination number": {"bar": "missed, with an error in a change of 13% (15% among films), against a bar of 10% and 69% for predicting no change", "least_change_taken_as_resolved": "17%"}}}, "atoms_in_the_cell": {"Al": 12, "N": 30, "O": 29, "Si": 25, "Zr": 3}, "density_g_per_cm3": 3.228, "youngs_modulus_gpa": 182.197, "mean_coordination": 4.225, "mean_bond_length_angstrom": 1.782, "formation_energy_ev_per_atom": -2.067, "static_dielectric_constant": 8.83, "refractive_index": 1.903, "tauc_gap_ev": 4.193, "bulk_modulus_gpa": 124.769, "shear_modulus_gpa": 72.495, "electronic_dielectric_constant": 3.526, "hse06_gap_between_levels_at_gamma_ev": 4.378, "failures": [], "structure_from_the_learned_potential": {"cubic_cell_side_angstrom": 10.405, "positions_angstrom": {"Al": [[10.341, 0.369, 4.715], [7.078, 1.844, 10.32], [10.304, 0.263, 7.553], [7.433, 4.517, 1.502], [1.924, 2.646, 3.659], [3.322, 3.134, 0.613], [5.016, 8.689, 1.466], [4.055, 0.535, 10.251], [3.535, 6.887, 6.778], [9.251, 6.574, 0.601], [2.825, 9.609, 3.785], [6.443, 9.538, 9.119]], "N": [[9.326, 8.723, 1.063], [3.713, 6.518, 4.823], [8.144, 1.934, 4.282], [8.95, 6.811, 6.65], [9.21, 0.093, 6.093], [2.686, 3.841, 4.904], [1.686, 8.893, 2.463], [5.94, 5.572, 1.826], [4.0, 2.089, 7.183], [5.351, 9.991, 7.71], [3.846, 4.766, 10.385], [0.196, 3.18, 10.265], [1.427, 3.072, 7.526], [8.446, 6.049, 2.228], [6.727, 7.083, 4.224], [3.823, 9.57, 5.438], [1.748, 2.899, 1.745], [7.234, 2.698, 1.54], [1.775, 0.325, 7.417], [9.386, 4.332, 7.935], [6.734, 8.182, 1.644], [0.247, 0.422, 0.778], [2.61, 1.812, 9.738], [9.828, 3.969, 2.809], [7.85, 0.038, 10.214], [5.494, 1.963, 3.722], [3.79, 7.354, 1.345], [3.445, 5.041, 7.315], [6.823, 9.718, 5.345], [6.568, 1.86, 6.58]], "O": [[2.065, 8.071, 6.855], [0.906, 5.438, 6.404], [2.929, 9.709, 0.291], [9.703, 7.154, 4.012], [7.367, 3.016, 9.102], [0.317, 5.668, 1.307], [5.799, 4.871, 5.431], [5.346, 9.685, 0.075], [1.24, 5.736, 3.634], [3.356, 7.092, 8.693], [10.122, 9.374, 8.754], [0.383, 2.089, 4.423], [4.401, 9.864, 2.717], [9.837, 1.617, 8.495], [1.256, 7.82, 0.063], [9.245, 4.294, 5.259], [7.357, 8.281, 8.435], [1.401, 9.822, 4.976], [5.469, 1.496, 9.397], [2.882, 1.152, 3.564], [9.408, 6.901, 9.254], [8.358, 4.957, 0.032], [9.718, 9.97, 3.334], [5.309, 7.531, 6.431], [7.145, 5.685, 8.334], [7.219, 0.22, 2.426], [1.492, 5.484, 9.11], [4.271, 1.712, 1.313], [3.491, 4.877, 2.578]], "Si": [[6.935, 6.767, 2.559], [9.409, 3.078, 4.192], [0.372, 3.988, 1.355], [5.401, 1.285, 7.708], [5.42, 6.422, 5.077], [4.37, 1.111, 2.849], [2.128, 4.294, 6.542], [0.184, 9.536, 2.038], [4.306, 5.725, 1.386], [9.549, 9.951, 10.162], [9.685, 5.242, 6.509], [1.147, 1.808, 0.378], [2.376, 9.613, 6.318], [7.711, 9.496, 1.376], [5.366, 9.278, 6.14], [0.02, 3.137, 8.535], [7.996, 4.433, 8.917], [2.502, 1.792, 7.934], [2.779, 5.38, 3.98], [8.152, 6.965, 8.15], [7.054, 1.781, 2.943], [3.148, 5.467, 8.975], [10.049, 5.823, 3.06], [2.446, 8.358, 1.019], [7.631, 0.815, 5.68]], "Zr": [[5.073, 3.049, 5.565], [8.382, 8.158, 5.089], [1.052, 7.349, 8.617]]}}, "structure_relaxed_by_dft": {"cubic_cell_side_angstrom": 10.396, "positions_angstrom": {"Al": [[10.326, 0.37, 4.713], [7.062, 1.848, 10.309], [10.301, 0.254, 7.549], [7.428, 4.513, 1.494], [1.915, 2.64, 3.657], [3.326, 3.134, 0.624], [5.018, 8.689, 1.476], [4.053, 0.541, 10.247], [3.534, 6.88, 6.765], [9.249, 6.567, 0.6], [2.812, 9.597, 3.789], [6.432, 9.53, 9.113]], "N": [[9.319, 8.716, 1.054], [3.722, 6.509, 4.812], [8.137, 1.931, 4.28], [8.941, 6.805, 6.64], [9.196, 0.093, 6.096], [2.683, 3.834, 4.897], [1.684, 8.89, 2.463], [5.937, 5.562, 1.835], [3.987, 2.083, 7.169], [5.33, 9.98, 7.711], [3.858, 4.76, 10.373], [0.191, 3.179, 10.253], [1.413, 3.061, 7.515], [8.44, 6.033, 2.225], [6.734, 7.09, 4.223], [3.815, 9.555, 5.434], [1.745, 2.892, 1.744], [7.241, 2.698, 1.538], [1.777, 0.317, 7.422], [9.363, 4.321, 7.917], [6.736, 8.17, 1.64], [0.256, 0.418, 0.775], [2.612, 1.817, 9.73], [9.833, 3.96, 2.808], [7.844, 0.042, 10.202], [5.488, 1.969, 3.727], [3.794, 7.351, 1.342], [3.446, 5.029, 7.303], [6.812, 9.708, 5.35], [6.555, 1.859, 6.577]], "O": [[2.052, 8.053, 6.844], [0.907, 5.429, 6.398], [2.931, 9.7, 0.281], [9.695, 7.168, 3.983], [7.345, 3.018, 9.089], [0.323, 5.663, 1.312], [5.815, 4.869, 5.419], [5.352, 9.691, 0.089], [1.24, 5.73, 3.636], [3.356, 7.089, 8.675], [10.122, 9.352, 8.746], [0.38, 2.089, 4.432], [4.395, 9.851, 2.727], [9.835, 1.597, 8.509], [1.251, 7.808, 0.077], [9.233, 4.302, 5.243], [7.36, 8.3, 8.399], [1.391, 9.817, 4.98], [5.454, 1.498, 9.39], [2.869, 1.145, 3.563], [9.397, 6.9, 9.246], [8.352, 4.956, 0.024], [9.704, 9.972, 3.325], [5.305, 7.525, 6.425], [7.127, 5.695, 8.326], [7.195, 0.223, 2.42], [1.498, 5.475, 9.114], [4.26, 1.707, 1.322], [3.483, 4.873, 2.565]], "Si": [[6.936, 6.761, 2.558], [9.4, 3.076, 4.183], [0.373, 3.98, 1.35], [5.387, 1.283, 7.701], [5.429, 6.423, 5.067], [4.364, 1.107, 2.86], [2.126, 4.281, 6.538], [0.182, 9.526, 2.034], [4.308, 5.723, 1.379], [9.543, 9.95, 10.145], [9.676, 5.239, 6.5], [1.149, 1.808, 0.368], [2.373, 9.6, 6.317], [7.703, 9.49, 1.373], [5.358, 9.268, 6.138], [0.009, 3.131, 8.527], [7.978, 4.435, 8.904], [2.496, 1.787, 7.928], [2.782, 5.375, 3.975], [8.144, 6.972, 8.14], [7.046, 1.785, 2.941], [3.156, 5.456, 8.962], [10.045, 5.815, 3.055], [2.446, 8.354, 1.022], [7.618, 0.81, 5.682]], "Zr": [[5.065, 3.055, 5.566], [8.384, 8.156, 5.085], [1.065, 7.343, 8.618]]}}, "run_times": ["melt and quench on the learned potential PET-MAD-S 1.6 (with VASP's single points, to correct its pressure), 6 runs (99 atoms): 3,667 to 6,708 s each on 4 vCPUs (AMD EPYC, Intel Xeon).", "r²SCAN+rVV10 relaxation in VASP, 6 runs (99 atoms): 121 to 372 s each on 16 vCPUs (AMD EPYC, Intel Xeon).", "r²SCAN response to a field in VASP, 4 runs (99 atoms): 757 to 1,516 s each on 16 vCPUs (AMD EPYC, Intel Xeon).", "r²SCAN+rVV10 force constants in VASP, 4 runs (99 atoms): 246 to 563 s each on 16 vCPUs (AMD EPYC).", "r²SCAN+rVV10 elastic constants in VASP, 6 runs (99 atoms): 416 to 1,163 s each on 16 vCPUs (AMD EPYC, Intel Xeon).", "HSE06 levels in VASP, 4 runs (99 atoms): 97 to 209 s each on 16 vCPUs (AMD EPYC, Intel Xeon).", "r²SCAN optical spectrum in VASP, 4 runs (99 atoms): 488 to 549 s each on 16 vCPUs (AMD EPYC)."]}